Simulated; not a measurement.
{"formula": "UO3", "space_group": "P2_1/m", "property": "relaxed structure and ground state", "method": {"name": "rVV10", "program": "VASP 6.6.1", "in_general": "The crystal is relaxed with density functional theory in VASP, a plane-wave PAW code, using rVV10, a nonlocal van der Waals functional, with spin. DFT starts from a learned potential's guess (PET-MAD or PET-OMat) where that lies near the starting structure, and from the starting structure too where the guess goes far. A few collinear magnetic orders are tried wherever a moment survives, and the relaxation keeps the starting symmetry unless such an order lowers it. All this is at 0 K, for perfectly ordered crystals, without zero-point energy, spin–orbit coupling or a Hubbard U. VASP gives the energies, forces and stresses, and our own optimiser moves the atoms and the cell, with the stress corrected for the finite cutoff."}, "notes": ["Uranium has no stable isotope, so this crystal is radioactive."], "values": {"volume_Å3_per_atom": 15.76, "density_g_per_cm3": 7.54, "formation_energy_eV_per_atom": -3.183, "band_gap_eV": 1.41, "least_direct_gap_eV": 1.41, "magnetic_order": "none"}, "structure": {"cell": {"a": 4.123, "b": 14.345, "c": 10.686, "beta": 94.22}, "sites": [["U", "2a", 0, 0, 0], ["U", "2e", 0.081, 0.25, 0.3168], ["U", "2e", 0.1973, 0.25, 0.8053], ["U", "4f", 0.4293, 0.5196, 0.693], ["O", "2d", 0.5, 0, 0.5], ["O", "2e", 0.0496, 0.25, 0.1469], ["O", "2e", 0.1245, 0.25, 0.4862], ["O", "2e", 0.528, 0.25, 0.9271], ["O", "2e", 0.8218, 0.25, 0.704], ["O", "4f", 0.0058, 0.6171, 0.0747], ["O", "4f", 0.0646, 0.0495, 0.268], ["O", "4f", 0.3601, 0.1155, 0.7113], ["O", "4f", 0.4203, 0.6611, 0.6723], ["O", "4f", 0.4707, 0.5304, 0.8936]], "relaxed_in": "rVV10", "starting_structure": "a calculated one from the Materials Project", "before_relaxation": {"space_group": "P2_1", "cell": {"a": 4.075, "b": 14.51, "c": 10.486, "beta": 97.48}, "sites": [["U", "2a", 0.0026, 0, 0.0014], ["U", "2a", 0.1602, 0.2358, 0.343], ["U", "2a", 0.2017, 0.252, 0.8015], ["U", "2a", 0.3447, 0.516, 0.6656], ["U", "2a", 0.3854, 0.9759, 0.6992], ["O", "2a", 0.0043, 0.3843, 0.9243], ["O", "2a", 0.0177, 0.1187, 0.939], ["O", "2a", 0.0927, 0.455, 0.2278], ["O", "2a", 0.0971, 0.2404, 0.1706], ["O", "2a", 0.1527, 0.0534, 0.3279], ["O", "2a", 0.1982, 0.7441, 0.2976], ["O", "2a", 0.2248, 0.2359, 0.516], ["O", "2a", 0.2964, 0.496, 0.472], ["O", "2a", 0.3094, 0.3791, 0.7009], ["O", "2a", 0.3385, 0.6628, 0.6505], ["O", "2a", 0.3519, 0.1046, 0.7177], ["O", "2a", 0.3561, 0.8448, 0.6577], ["O", "2a", 0.4229, 0.5304, 0.8604], ["O", "2a", 0.4525, 0.7546, 0.0733], ["O", "2a", 0.4613, 0.9755, 0.9102]]}}, "notes_on_the_results": {"notes": ["Relaxed UO₃: space group P2_1/m, 40 atoms in the primitive cell, 15.76 Å³ per atom, 7.54 g/cm³", "The crystal began in space group P2_1 with 40 atoms in the primitive cell, and ended within 0.03 Å of this higher symmetry.", "Neighbours: U1 and U2 have 8 O (2 at 1.81 to 1.86, 4 at 2.36 to 2.44 and 2 at 2.92 to 2.94 Å, the nearest two 178 to 180° apart). U3 has 7 O (2 at 1.81 to 1.82, 4 at 2.30 to 2.48 and 1 at 2.87 Å, the nearest two 171° apart) [1 more O at 3.14 Å]. U4 has 6 O at 1.97 to 2.15 Å [UO₆ octahedron, angles 78 to 114°]. O1 has 2 U at 2.12 Å (180° apart). O2, O3 and O4 have 1 U at 1.81 Å. O5 has 2 U at 1.82 and 2.87 Å (122° apart). O6 and O8 have 2 U (1 at 1.86 to 1.97 and 1 at 2.30 to 2.48 Å) (157° apart). O7 has 4 U (2 at 2.14 to 2.15 and 2 at 2.92 to 2.94 Å, the nearest two 148° apart). O9 has 3 U (1 at 2.04, 1 at 2.42 and 1 at 2.44 Å). O10 has 3 U (1 at 2.14, 1 at 2.36 and 1 at 2.42 Å). The shortest U–U distance is 3.85 Å.", "DFT ends in this structure both from the starting structure and from a learned potential's guess.", "Formation energy: −3.183 eV per atom, from α-U (space group Cmcm) and O₂ molecules.", "Magnetism: no moments survive from a start with parallel spins.", "Band gap (rVV10): 1.41 eV, direct, at Γ. The conduction bands are as low at the zone-boundary point k = (0, 0, 0.5), to within 0.01 eV. Spin–orbit coupling, which is left out, may narrow this gap, as it does those of UO₃'s forms by 0.4 to 1.0 eV (Wei et al., 2025). Here k is in the reciprocal axes of the conventional cell."]}, "run_times": {"this_calculation": ["The learned potential PET-OMat, first guess at the structure, which DFT may not use (40 atoms): 12 s on 4 vCPUs (Intel Xeon).", "VASP, rVV10 single point, 2 runs (40 atoms, 8 k-points, spin-polarised, light settings): 5.3 to 5.4 min each on 32 vCPUs.", "The learned potential PET-OMat, finite-difference Hessian to precondition DFT's relaxation, 4 runs (40 atoms): 18 to 20 s each on 4 vCPUs, summing to 76 s.", "VASP, rVV10 relaxation, 4 runs (40 atoms): from 14 min (8 k-points, 5 steps) to 52 min (8 k-points, 12 steps) on 32 vCPUs (AMD EPYC), summing to 2.1 h.", "VASP, rVV10 single point with band energies (40 atoms, 16 k-points, bands at 55 k-points): 12 min on 32 vCPUs (AMD EPYC).", "Together these used 78 vCPU-hours."]}}